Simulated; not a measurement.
{"formula": "Sr2Au3Sn4Ge", "space_group": "P-4m2", "property": "electron–phonon coupling and superconductivity", "method": {"name": "An attempt at harmonic phonons and their coupling to the electrons by linear response in r²SCAN, without spin–orbit coupling", "program": "dft", "known_error": "In our tests, several metals that have been made had an imaginary phonon in PBEsol, and of the 48 that didn't, three had one in r²SCAN."}, "notes": ["The remaining notes are on the crystal's structure and ground state.", "r²SCAN puts grey tin, the reference for Sn, about 0.1 eV per atom too far below white tin, the metal (against the real difference in Mehl et al., arXiv:2010.07168). So a metal's formation energy can be about 0.1 eV too high for each Sn atom, as our fit to measured intermetallics also finds, with a wide scatter. That changes its energy above the hull only where elemental Sn is a competing phase."], "structure": {"cell": {"a": 4.727, "c": 11.361}, "sites": [["Sr", "2g", 0, 0.5, 0.2436], ["Au", "1a", 0, 0, 0], ["Au", "2g", 0, 0.5, 0.6359], ["Sn", "1c", 0.5, 0.5, 0.5], ["Sn", "1d", 0, 0, 0.5], ["Sn", "2g", 0, 0.5, 0.8707], ["Ge", "1b", 0.5, 0.5, 0]], "relaxed_in": "r²SCAN", "starting_structure": "a calculated one from the Alexandria database"}, "values": {"electron_phonon_coupling_lambda": null, "superconducting_temperature_K": null}, "ground_state": {"method": "r²SCAN", "program": "dft", "energy_above_hull_meV_per_atom": 32, "magnetic_order": "none"}, "notes_on_the_results": {"notes": ["No value is given. In r²SCAN it has an imaginary harmonic phonon, of 4.0i meV at Γ. The crystal may distort, or be held by its atoms' own motion, or the functional may be wrong. A mode this small can also come from too few k-points. Over the two modes of that frequency, Sn has 42% of the atoms' mean square displacement, Ge 36% and Au 15%. That displacement is 100% in the plane of a and b. Of the mean square motion between Sn and its nearest neighbours (Au and Ge), 1% is along the bonds and the rest across them. Spin–orbit coupling is left out, which may matter with Au."]}, "run_times": {"this_property": ["r²SCAN single point, 2 runs (10 atoms): 12 s (32 k-points) and 46 s (384 k-points) on 4 vCPUs (Intel Xeon).", "r²SCAN relaxation (10 atoms, 144 k-points, 2 steps): 32 s on 4 vCPUs (Intel Xeon).", "r²SCAN DFPT electron–phonon coupling with its ground state, Boltzmann resistivity and Eliashberg equations, stopped early after an imaginary phonon (10 atoms, 243 k-points, 9-point q-mesh): 6.5 min on 60 vCPUs (Intel Xeon).", "Together these used 6.6 vCPU-hours."]}}